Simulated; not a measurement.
{"formula": "MnPdRh2S8", "space_group": "P2/m", "property": "plasma frequency and Fermi velocity", "method": {"name": "r²SCAN", "program": "The DFT code and BoltzTraP2 26.3.1", "known_error": "In our tests on 28 metals, its plasma frequencies missed the measured ones by 13% in the median and were mostly too high, most of all in the magnets Fe and FeSn, at 1.7 and 2.6 times the measured."}, "notes": ["BoltzTraP2 interpolated the bands from 2094 irreducible k-points. The sums over the Fermi surface are at 300 K, without spin–orbit coupling. The plasma frequency is Drude's, unscreened. All electrons are taken to have one mean free path λ, which isn't calculated. Correlations that make electrons heavier are left out.", "These are the figures of the magnetic order that is given, and can change much with that order.", "The remaining notes are on the crystal's structure and ground state.", "Without a U, r²SCAN can turn an insulating sulfide or selenide with moments into a metal, as r²SCAN did GaV₄S₈ in our tests, though most such metals had no gap in HSE06 either.", "r²SCAN can give a metal moments that are too large, or that the real one lacks, and can choose the wrong order."], "structure": {"cell": {"a": 4.719, "b": 7.374, "c": 5.886, "beta": 89.55}, "sites": [["Mn", "1a", 0, 0, 0], ["Pd", "1b", 0, 0.5, 0], ["Rh", "2l", 0.5, 0.2504, 0.5], ["S", "2m", 0.1877, 0, 0.3997], ["S", "2n", 0.1857, 0.5, 0.4017], ["S", "4o", 0.3297, 0.2528, 0.884]], "relaxed_in": "r²SCAN", "starting_structure": "a calculated one from the Alexandria database"}, "values": {"plasma_frequency_eV": 2.62, "rms_fermi_velocity_1e5_m_per_s": 3.03, "resistivity_times_mean_free_path_1e-16_ohm_m2": 23.4, "lowest_plasma_frequency_eV": 2.32, "highest_plasma_frequency_eV": 2.92, "resistivity_times_mean_free_path_along_best_axis_1e-16_ohm_m2": 19.1, "resistivity_times_mean_free_path_along_worst_axis_1e-16_ohm_m2": 29.9, "spin_polarisation_of_current_percent": -28}, "ground_state": {"method": "r²SCAN", "program": "dft", "energy_above_hull_meV_per_atom": 137, "magnetic_order": "ferrimagnetic"}, "notes_on_the_results": {"notes": ["The plasma frequency is 2.92 eV along a, 2.58 along c and 2.32 along b, with a root mean square of 2.62.", "The resistivity times λ is 19.1 × 10⁻¹⁶ Ω m² at 2° from a, 23.7 at 2° from the normal to the ab plane and 29.9 along b, with a harmonic mean of 23.4.", "The mean plasma frequency is 1.57 eV for the majority spin and 2.10 eV for the minority spin, which add in squares. In these sums the two spins have 0.23 and 0.26 states per eV and atom, with root-mean-square velocities of 2.67 and 3.30 × 10⁵ m/s. With one relaxation time, the current's spin polarisation is 28%, in favour of the minority spin."]}, "run_times": {"this_property": ["r²SCAN single point with band energies, 11 runs (12 atoms, 420 k-points, spin-polarised): from 31 s (bands at 387 k-points) to 84 s (bands at 114 k-points) on 16 vCPUs, summing to 9.0 min.", "BoltzTraP2, band interpolation and Boltzmann transport, 4 runs (12 atoms, 12 bands): from 3 s (114 irreducible k-points) to 20 s (2,094 irreducible k-points) on 4 vCPUs, summing to 32 s.", "Together these used 2.4 vCPU-hours."]}}